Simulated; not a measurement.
{"fragment": "CCNH2", "formula": "C2H2N", "face": "NiSi(111)", "about": "Part of a network of reactions for the thermal atomic layer deposition of NiSi on itself. The slab was cut from the crystal at rev-vdW-DF2's lattice (a = 5.156, b = 3.364, c = 5.600 Å), and is 8.2 Å thick, with its lowest 57% of atoms held and Ni and Si outermost. In rev-vdW-DF2 it had the lowest surface energy, by only 1 to 3%, of 39 endings of 9 low-index faces that aren't polar, each in its smallest cell, at chemical potentials midway between those of the film's equilibria with its two neighbouring solids. In rev-vdW-DF2's tests of this slab with Cl, CO and an adatom, a finer k-mesh than the energies' moved an energy of adsorption by up to 0.01 eV (0.8%), a wider cell (where the site was the same) by 0.009 eV (0.7%), and more held layers by 0.03 eV (2.3%), where the percentages are of those energies' mean size.", "method": "Plane-wave PAW DFT. rev-vdW-DF2 made the structures and vibrations, from starts that learned potentials proposed, and r²SCAN+rVV10, optB88-vdW and RPBE are single points on those structures. optB88-vdW is close kin to rev-vdW-DF2, so their agreement shows little, and RPBE has no dispersion, so it binds large fragments too weakly. A star marks what is adsorbed. Each fragment is alone in its cell on a clean face, where a film that grows is crowded and rough. Energies are electronic, with no zero-point energy unless they say so. The slab is Ni42Si48, with its lowest 51 atoms held, in a cell of 1.16 nm² by 25 Å, with a dipole correction. Its k-mesh is 2×2 shifted for structures and 3×3 shifted for energies, which are extrapolated from a Gaussian smearing of 0.2 eV. Each energy had a search for lower electronic states. rev-vdW-DF2's also tested for a magnet, and the other methods have spin only where it found one. Free molecules and solids were relaxed in rev-vdW-DF2 too, in cells and meshes of their own, and each method has one cutoff for them and the slab. Atoms count as bonded within 1.22 times the sum of their covalent radii plus 0.1 Å, and hollows of different stacking aren't told apart. Wavenumbers are with the slab held still, so by the reduced mass the stretch of a bond to one of its atoms is too low, by up to about half where that atom is much the lighter.", "search": "The learned potential PET-MAD relaxed 112 starts, which were made by docking it at random sites. It then tried 64 changes to the lowest. Another learned potential relaxed 144 more starts. DFT relaxed 5 of the proposed structures.", "known_errors": ["Against 9 binding energies of H, O and small molecules on Ru, Rh and Ir, derived from measurements, the mean absolute error was 0.33 eV (29% of the mean size) in rev-vdW-DF2, 0.49 (43%) in r²SCAN+rVV10, 0.33 (29%) in optB88-vdW and 0.29 (25%) in RPBE. In rev-vdW-DF2, all of them were too strong. RPBE's error is mostly that of NH₃ and two alkanes, which it binds too weakly or not at all. In rev-vdW-DF2, 7 differences between them of over 0.2 eV (0.61 on average) were 25% off, and 100% had the right sign. So rev-vdW-DF2 missed our pass mark (0.2 eV and 25%, with differences under 50% off and 85% right in sign). Trends between faces are barely tested. No measured case had a halogen, a precursor or a large ligand, or was on Mo or a compound.", "A random 75 early fragments were searched again, about three times as hard and from another seed. In rev-vdW-DF2 that found a state over 0.1 eV lower (3% of a mean formation energy) in 6 of them, by at most 0.8 eV. The larger ones among them had had about 50 to 65 starts on PET-MAD, where later ones have 112."], "formation_energy_eV": {"reaction": "2 CH4(g) + NH3(g) → CCNH2* + 4.5 H2(g)", "rev-vdW-DF2": 2.81, "r²SCAN+rVV10": 2.99, "optB88-vdW": 2.82, "RPBE": 3.83, "range": "1.02 eV, 33% of their mean size (0.18 eV without RPBE)", "signs": "agree"}, "in_rev-vdW-DF2": {"bonded": "C to 1 Ni and 2 Si; C to 1 Si", "bonds_to_the_slab_Å": {"C1–Si(s)": [1.88, 1.9], "C1–Ni(s)": [2.14], "C2–Si(s)": [1.91]}, "own_bonds_Å": {"C1–C2": 1.43, "C2–N3": 1.33, "N3–H4": 1.02, "N3–H5": 1.02}, "bader_charge_e": -1.8, "bader_charges_e": {"C1": -1.44, "C2": -0.04, "N3": -1.14, "H4": 0.41, "H5": 0.41}, "work_function_eV": {"clean": 4.92, "with_it": 4.29}, "d_band_centre_of_the_bonded_atoms_when_clean_eV": -2.19, "largest_move_of_a_slab_atom_Å": 0.33, "poses_and_their_eV_above_it_on_the_structures_mesh": [["C to 1 Ni and 2 Si; C to 1 Si", 0.0], ["C to 2 Ni and 2 Si; C to 1 Si", 0.38], ["C to 1 Ni and 2 Si; C to 1 Si", 0.39], ["C to 1 Ni and 1 Si; C to 1 Si; N to 1 Si", 0.43], ["C to 2 Si; C to 1 Si", 0.45]], "structure_Å": "C1 0.00 0.00 0.41; C2 0.27 -1.20 1.14; N3 -0.53 -1.64 2.11; H4 -0.41 -2.58 2.49; H5 -1.39 -1.14 2.35; Ni(s) 0.52 -0.74 -1.54; Si(s) -1.64 0.28 -0.46; Si(s) 1.53 0.90 -0.25; Si(s) 1.42 -2.25 0.04"}, "run_times": ["a search for a fragment's poses with the learned potential PET-MAD (95 atoms): 499 s on 16 vCPUs (AMD EPYC).", "relaxations with a learned potential, and not DFT (95 atoms): 19 s on one shared H100.", "rev-vdW-DF2 relaxation of a slab, 6 runs (90 to 95 atoms): 40 to 266 s each on 16 vCPUs (AMD EPYC, Intel Xeon).", "rev-vdW-DF2 single point on a slab, with a search for lower electronic states, 3 runs (90 to 95 atoms): 27 to 255 s each on 16 vCPUs (AMD EPYC).", "r²SCAN+rVV10 single point on a slab, with a search for lower electronic states, 2 runs (90 to 95 atoms): 126 to 314 s each on 16 vCPUs (AMD EPYC, Intel Xeon).", "optB88-vdW single point on a slab, with a search for lower electronic states, 2 runs (90 to 95 atoms): 44 to 132 s each on 16 vCPUs (AMD EPYC, Intel Xeon).", "RPBE single point on a slab, with a search for lower electronic states, 2 runs (90 to 95 atoms): 29 to 54 s each on 16 vCPUs (AMD EPYC, Intel Xeon).", "rev-vdW-DF2 force constants of an adsorbate by finite differences in the DFT code (95 atoms): 399 s on 16 vCPUs (AMD EPYC)."]}